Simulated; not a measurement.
{"formula": "Cu2MgSiS4", "space_group": "Pmn2_1", "property": "vacancy", "of": {"defect": "Cu vacancy", "charge": 0}, "method": {"name": "r²SCAN supercell, relaxed in a fixed cell", "program": "dft", "known_error": "In 25 pure metals the vacancy's energy was 0.3 eV from the measured one on average and up to 1.1 eV off, and five vacancies other than O's in compounds with a gap were 0.2 to 1.1 eV too low; no alloy or metallic compound was checked, and of magnetic compounds only two oxides, whose O vacancies were 0.3 and 0.9 eV too high."}, "notes": ["It is in a supercell of 64 atoms that repeats every 11.7 Å.", "This functional tends to spread holes that may really be localised, with a distortion and a deep level, and no starting structure was made to localise one.", "Only the neutral defect was calculated, though in a crystal with a gap a charged one may cost less.", "The remaining notes are on the crystal's structure and ground state.", "r²SCAN puts Cu's and Ag's filled d levels too high, so such a compound's gap is typically 0.6 to 1.1 eV too narrow, and can close."], "caution": "Some of these results are doubtful; see the notes after them.", "values": {"formation_energy_with_its_atom_put_in_its_element_eV": 0.64, "the_same_with_no_atom_moved_eV": 0.82, "element_as": "fcc Cu (space group Fm-3m)", "change_of_net_moment_muB": null}, "structure": {"cell": {"a": 7.543, "b": 6.406, "c": 6.17}, "sites": [["Cu", "4b", 0.2479, 0.1766, 0], ["Mg", "2a", 0, 0.3439, 0.4897], ["Si", "2a", 0, 0.678, 0.9919], ["S", "2a", 0, 0.3587, 0.889], ["S", "2a", 0, 0.6953, 0.3389], ["S", "4b", 0.2284, 0.8379, 0.8691]], "relaxed_in": "r²SCAN", "starting_structure": "a measured one from the Crystallography Open Database"}, "ground_state": {"method": "r²SCAN", "program": "dft", "energy_above_hull_meV_per_atom": 2, "magnetic_order": "none"}, "notes_on_the_results": {"notes": ["Relaxing moves the nearest atoms: 4 S by 0.05 Å inwards on average.", "It has no moment in this cell, where both spins share an odd number of electrons equally, though a lone vacancy would have at least one unpaired. The crystal's gap in r²SCAN is 2.22 eV, and the vacancy leaves 1.0 holes in the valence band or near it. Electrons or holes crowd the band of so small a cell, and an estimate of that, 0.10 eV, has been taken off the energy.", "A learned potential (PET-OMat) gave DFT its first guess, and found no other low minimum by pushing the atoms around this vacancy.", "The crystal lies above a mixture that has elemental Cu, so Cu's chemical potential in it may be above the element's, which would raise the energy by as much."]}, "run_times": {"this_property": ["The learned potential PET-OMat, relaxations of a supercell with a vacancy (63 atoms, 1 defect position): 33 s on 16 vCPUs (AMD EPYC).", "r²SCAN relaxation in a fixed cell, 2 runs (8 k-points, 4 steps): 29 s (63 atoms) and 29 s (64 atoms) on 16 vCPUs (AMD EPYC).", "r²SCAN single point, 4 runs (63 atoms): from 22 s (8 k-points) to 37 s (8 k-points, spin-polarised) on 16 vCPUs (AMD EPYC), summing to 2.0 min.", "r²SCAN single point, 2 runs (16 atoms): 12 s (32 k-points) and 16 s (64 k-points) on 4 vCPUs (AMD EPYC).", "Together these used 58 vCPU-minutes.", "Its runs, timed or not, include those on the perfect crystal, but not any shared ones behind its element's energy."]}}